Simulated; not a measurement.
{"formula": "BaZn4", "space_group": "I4/mmm", "property": "optical response and colour of a metal", "method": {"name": "r²SCAN", "program": "dft", "known_error": "In our tests on 21 metals, its reflectance near 633 nm missed the measured one by 4 percentage points in the median, but by 19 to 28 in copper, TiN and AuAl₂, and in an earlier test by 38 in VN."}, "notes": ["The spectrum is that of independent particles, without local fields or spin–orbit coupling. The free electrons' damping isn't calculated, but taken as 0.1 eV. The transitions between bands are smeared by 0.1 eV, and their lifetimes, which would smooth peaks and dips, are left out.", "A reflectance is a flat surface's at normal incidence, and the colour is that of its mirror reflection in daylight. They and ε are means over polarisations. The film is free-standing and has that mean ε, and the sunlight is AM1.5G. The sphere is far smaller than the wavelength, and a value for a range is a mean over photon energy.", "The lowest plasmon is taken as the first energy at which ε₁ rises through zero with an ε₂ under 2, or under 5 if that zero is sharp. The strongest peak of energy loss can lie far higher. Over 8 eV ε₁ often grazes zero, so the plasmon can be many eV wide, and another zero could have counted. Its energy hasn't been tested against measurement."], "values": {"unscreened_plasma_energy_of_free_electrons_eV": 4.99, "least_unscreened_plasma_energy_over_polarisations_eV": 4.42, "polarisation_of_plasmon_and_onset": "across c", "lowest_plasmon_eV": 10.0, "interband_onset_eV": null, "reflectance_percent": {"450 nm": 59, "550 nm": 67, "633 nm": 64, "650 nm": 64}, "permittivity_at_633_nm": {"ε1": -8.8, "ε2": 19}, "interband_ε2": {"0.5 eV": 47, "0.75 eV": 32, "1 eV": 38, "1.25 eV": 32, "1.5 eV": 25, "2 eV": 18, "3 eV": 7.7, "5 eV": 4.1}, "plasmonic_quality_−ε1/ε2_at_633_nm": 0.47, "colour_CIELAB": {"L*": 85, "a*": -4, "b*": 5, "C*": 6}, "sunlight_absorbed_by_an_opaque_piece_percent": 33, "daylight_through_a_10_nm_film_percent": 25, "width_of_hyperbolic_range_eV": 0.0, "absorption_of_a_small_sphere_in_water_um2_per_um3": {"400 to 700 nm": 20, "700 to 1350 nm": 4.6}, "mean_interband_ε2_from_800_to_2500_nm": 34}, "structure": {"cell": {"a": 4.485, "c": 10.945}, "sites": [["Ba", "2a", 0, 0, 0], ["Zn", "4d", 0, 0.5, 0.25], ["Zn", "4e", 0, 0, 0.3666]], "relaxed_in": "r²SCAN", "starting_structure": "a calculated one from the Open Quantum Materials Database"}, "ground_state": {"method": "r²SCAN", "program": "dft", "energy_above_hull_meV_per_atom": 60, "magnetic_order": "none"}, "notes_on_the_results": {"notes": ["The free electrons' plasma energy is 4.99 eV (5.2 across c and 4.4 along c). The plasmon is given for light polarised across c, where the crystal conducts best. With the transitions between bands, the lowest plasmon lies at 10.00 eV, where that polarisation's ε₁ rises through zero and ε₂, with the free electrons' part, is 0.67.", "For light polarised across c, the ε₂ of the transitions between bands is already over 1 at 0.3 eV, the lowest energy that is looked at, so no onset is given. A clear window, in which it stays under 1 just above the plasmon, is looked for only where the plasmon lies under 5 eV.", "At 633 nm, depending on the polarisation, it reflects 62% across c and 67% along c, a contrast of 6 points by the unrounded values.", "The absorption of a small sphere of it in water has no strong, clear peak between 0.5 and 5 eV, but rises to 138 μm² per μm³ by 5 eV. The sphere's plasmon needs ε₁ near −3.5 and a small ε₂.", "From 3.11 eV to 3.41 eV, ε₁ is negative for one polarisation and positive for another, and that is the widest of several such stretches. But to count as hyperbolic it has to be larger in size than ε₂ in both, and no such range is 0.05 eV wide. Within that stretch it comes nearest at 3.28 eV, where ε is −6.6 + 6.6i across c and 3.0 + 8.5i along c."]}, "run_times": {"this_property": ["r²SCAN single point with independent-particle optics (5 atoms, 512 k-points, 68 bands, k·p interpolation between the k-points): 48 s on 4 vCPUs (AMD EPYC)."]}}